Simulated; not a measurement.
{"formula": "RbHfF5", "space_group": "Cmce", "property": "dielectric response", "method": {"name": "r²SCAN perturbation theory, at 0 K", "program": "dft", "known_error": "In our tests against measurements, in r²SCAN, electronic permittivities under 5, in transition metals' compounds, were typically 10% off (4 crystals), and static ones under 20 were 4% off (85, mostly measured at room temperature)."}, "notes": ["The indices and the reflectance, at normal incidence, hold well below the gap and above the vibrations, and the polarisability is by Clausius and Mossotti's relation. A single permittivity is a mean over directions, and the single index and the reflectance follow from the mean electronic permittivity. The principal indices are listed lowest first, and the birefringence is their spread.", "Tensors have x along a and y in the plane of a and b, and a Born tensor is that of the atom at its site's listed position, with a row for each direction of the field. An element's sites are numbered in the structure's order.", "The listed frequencies are harmonic, at Γ and transverse, with each degenerate set given once. Stability away from Γ wasn't calculated.", "The values leave out spin–orbit coupling.", "The remaining notes are on the crystal's structure and ground state.", "The gap of a halide in r²SCAN is typically 25 to 35% too narrow, by our tests."], "structure": {"cell": {"a": 13.326, "b": 7.921, "c": 7.917}, "sites": [["Rb", "8d", 0.2033, 0, 0], ["Hf", "8f", 0, 0.1621, 0.3385], ["F", "8d", 0.4121, 0, 0], ["F", "8f", 0, 0.063, 0.7907], ["F", "8f", 0, 0.2096, 0.0643], ["F", "16g", 0.1443, 0.2142, 0.2895]], "relaxed_in": "r²SCAN", "starting_structure": "a measured one from the Crystallography Open Database"}, "values": {"static_permittivity": 8.22, "electronic_permittivity": 2.29, "ionic_permittivity": 5.93, "refractive_index": 1.51, "principal_refractive_indices": [1.501, 1.519, 1.519], "birefringence": 0.018, "reflectance_below_the_gap": 0.042, "electronic_polarisability_Å3_per_formula_unit": 7.49, "static_permittivity_tensor": [[6.35, 0, 0], [0, 9.08, 0], [0, 0, 9.23]], "electronic_permittivity_tensor": [[2.25, 0, 0], [0, 2.31, 0], [0, 0, 2.31]], "born_charges_e": [{"site": "Rb", "mean": 1.27, "tensor": [[1.45, 0, 0], [0, 1.19, 0], [0, 0.03, 1.18]]}, {"site": "Hf", "mean": 4.66, "tensor": [[4.05, 0, 0], [0, 4.96, -0.17], [0, -0.18, 4.97]]}, {"site": "F1", "mean": -1.14, "tensor": [[-1.01, 0, 0], [0, -1.2, -0.54], [0, -0.55, -1.2]]}, {"site": "F2", "mean": -1.26, "tensor": [[-0.6, 0, 0], [0, -2.19, -0.57], [0, -0.59, -1.0]]}, {"site": "F3", "mean": -1.27, "tensor": [[-0.6, 0, 0], [0, -1.0, 0.6], [0, 0.57, -2.2]]}, {"site": "F4", "mean": -1.13, "tensor": [[-1.65, -0.2, 0.18], [-0.15, -0.88, -0.03], [0.15, -0.02, -0.87]]}], "infrared_active_frequencies_cm-1": [52, 58, 59, 86, 89, 135, 136, 151, 163, 165, 188, 206, 206, 209, 240, 242, 263, 265, 296, 336, 355, 355, 392, 406, 461, 465, 466, 474, 489, 584, 588], "permittivity_that_each_adds": [0.1, 0.44, 0.39, 0.0, 0.98, 0.44, 0.44, 0.0, 0.13, 0.08, 0.01, 0.87, 0.95, 0.0, 0.07, 0.05, 0.09, 0.1, 0.04, 0.05, 0.0, 0.0, 0.03, 0.03, 0.29, 0.09, 0.16, 0.09, 0.02, 0.0, 0.0], "other_optical_frequencies_cm-1": [35, 51, 55, 64, 69, 69, 76, 78, 80, 96, 104, 108, 108, 112, 124, 138, 142, 156, 160, 161, 187, 192, 192, 194, 216, 229, 230, 241, 243, 274, 287, 296, 297, 309, 312, 347, 396, 412, 414, 417, 434, 455, 455, 476, 483, 485, 488, 493, 533, 625], "highest_polar_longitudinal_frequency_cm-1": 590}, "ground_state": {"method": "r²SCAN", "program": "dft", "energy_above_hull_meV_per_atom": 0, "magnetic_order": "none"}, "notes_on_the_results": {"notes": ["Of the 5.93 that the ions add to the mean permittivity, 0.98 comes from the vibration at 89 cm⁻¹ (kinetic energy 73% Rb, 17% F and 10% Hf), 0.95 from that at 206 cm⁻¹ (78% F and 22% Hf) and 0.87 from that at 206 cm⁻¹ (80% F and 20% Hf). The lowest vibration that adds 0.1 or more is at 58 cm⁻¹ (72% Rb and 20% Hf), and adds 0.44. The polar vibrations' mean frequency, weighted by what each adds and taken over inverse squares, is 111 cm⁻¹. That leaves out those under 58 cm⁻¹, which together add only 0.10.", "The lowest optical vibration's kinetic energy is 43% F, 29% Rb and 28% Hf, and the highest one's 100% F.", "The structure's symmetry forbids piezoelectricity.", "The remaining notes are on the crystal's structure and ground state.", "The crystal's relaxation began in space group P2_1/c with 28 atoms in the primitive cell, and ended within 0.03 Å of the higher symmetry of space group Cmce."]}, "run_times": {"this_property": ["r²SCAN DFPT Γ-point phonons, permittivity and Born charges with their ground state (28 atoms, 3×3×3 k-mesh, further k-points of its own for the field's response): 77 s on 16 vCPUs (AMD EPYC)."]}}